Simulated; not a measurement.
{"formula": "SrGa2S4", "space_group": "Fddd", "property": "band gap under pressure", "method": {"name": "r²SCAN, from cells of slightly less and more volume with the shape and atoms relaxed, at 0 K", "program": "dft", "known_error": "In our tests of r²SCAN on nine mostly stiff crystals without moments, the gap's dE/d ln V was on average 1.0 eV from the measured one and its dE/dP 7 meV per GPa, though a soft crystal's error per GPa can be many times that."}, "notes": ["The remaining notes are on the crystal's structure and ground state.", "The gap in r²SCAN is typically 20 to 30% too narrow, by our tests."], "caution": "Some of these results are doubtful; see the notes after them.", "structure": {"origin_choice": 2, "cell": {"a": 12.257, "b": 20.592, "c": 21.041}, "sites": [["Sr", "8a", 0.125, 0.125, 0.125], ["Sr", "8b", 0.125, 0.125, 0.625], ["Sr", "16g", 0.125, 0.125, 0.3733], ["Ga", "32h", 0.0858, 0.3037, 0.2498], ["Ga", "32h", 0.1235, 0.2627, 0.7505], ["S", "32h", 0.0011, 0, 0.9182], ["S", "32h", 0.0012, 0.2503, 0.6685], ["S", "32h", 0.0062, 0.3451, 0.499], ["S", "32h", 0.0149, 0.0773, 0.751]], "relaxed_in": "r²SCAN", "starting_structure": "a calculated one from the Materials Project"}, "values": {"gap_slope_with_pressure_meV_per_GPa": -9.4, "gap_slope_with_log_volume_eV": 0.39, "least_direct_gap_slope_with_log_volume_eV": 0.5, "hydrostatic_bulk_modulus_GPa": 41.7}, "ground_state": {"method": "r²SCAN", "program": "dft", "energy_above_hull_meV_per_atom": 0, "band_gap_eV": 3.27, "magnetic_order": "none"}, "notes_on_the_results": {"notes": ["With 2% less and more volume (steps of 0.02 in ln V), and the shape and atoms relaxed, the pressure changes by +0.87 and −0.79 GPa, which is a bulk modulus of 41.7 GPa. Each 1% of volume changes a by 0.22%, b by 0.28% and c by 0.50%.", "The r²SCAN gap changes by −8 meV when squeezed and by +7 meV when stretched, so dE/d ln V is 0.39 eV and dE/dP is −9.4 meV per GPa.", "The least direct gap changes by −10 meV when squeezed and by +10 meV when stretched, so its dE/d ln V is 0.50 eV and its dE/dP is −11.9 meV per GPa.", "A slope of under 1 eV in the volume is within the method's error, so even its sign is unsure."]}, "run_times": {"this_property": ["r²SCAN relaxation in a fixed cell, 6 runs (56 atoms, 32 k-points): from 32 s (1 step) to 1.9 min (4 steps) on 16 vCPUs, summing to 6.6 min.", "r²SCAN single point with band energies, 3 runs (56 atoms, 2×2×2 k-mesh, bands at 15 k-points): 24 to 27 s each on 16 vCPUs, summing to 76 s.", "Together these used 2.1 vCPU-hours."]}}